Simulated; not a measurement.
{"formula": "Sc2PdGe", "space_group": "P2_1/m", "property": "orbital make-up of the electronic states", "method": {"name": "r²SCAN, with Löwdin's projections of the states", "program": "our DFT code", "known_error": "In our tests on 61 crystals, our DFT code and VASP agreed within 0.05 eV on a centre and 1 point on a share nine times in ten, but another choice of orbitals often changes a share by 10 to 60% of itself, and typically moves a centre by 0.1 eV, or by 0.3 for an early metal's d and 0.7 for a metal's p."}, "notes": ["Our DFT code projects the states on free atoms' orbitals, made orthogonal by Löwdin's method, and our own script averages over energy, so counts and shares are approximate.", "A shell's centre is the mean energy of the middle 80% of its filled states, over all its element's atoms, and its marks are the means around their 10% and 90% points. Its count includes its share of the bonds, so a formally empty shell has one too.", "Energies are from the Fermi level, and states are counted down to −12 eV, or −17 for Sc 3d, Ge 4s and Ge 4p. A shell may have gaps between its marks, so its centre is a mean and needn't be a level. Weight in a distant band can pull a mark far out, and the centre too.", "Densities of states are of both spins, and are converged to about 5%, except beside narrow peaks and in dips. Those at the Fermi level are averaged over about 0.1 eV, so beside a steep edge they take in its tail.", "The rest of the states lies in shells that aren't named, such as most elements' outer s, or in no orbital, as between the atoms. Most metals' empty p shells aren't projected on, so their neighbours' counts and shares take in part of that weight.", "The d shell of Sc is wide enough to take in part of the neighbours' states, so its weight in the filled states and at the Fermi level can be too high."], "values": {"filled_shells": {"Sc 3d": {"electrons_per_atom": 1.7, "centre_eV": -2.12, "lower_mark_eV": -5.3, "upper_mark_eV": -0.5}, "Pd 4d": {"electrons_per_atom": 9.2, "centre_eV": -3.81, "lower_mark_eV": -4.5, "upper_mark_eV": -2.7}, "Ge 4s": {"electrons_per_atom": 1.5, "centre_eV": -8.79, "lower_mark_eV": -9.6, "upper_mark_eV": -4.3}, "Ge 4p": {"electrons_per_atom": 3.5, "centre_eV": -2.62, "lower_mark_eV": -4.8, "upper_mark_eV": -0.7}}, "states_at_the_fermi_level_per_eV_per_atom": 0.17, "mean_states_per_eV_per_atom_in_ranges_from_the_fermi_level": {"−1.5 to 0 eV": 0.59, "−0.3 to 0 eV": 0.19, "0 to 0.3 eV": 0.45, "0 to 1.5 eV": 0.87}, "shares_at_the_fermi_level_percent": {"Sc 3d": 70, "Ge 4p": 9, "Pd 4d": 6, "Ge 4s": 1, "the rest": 15}, "states_at_the_fermi_level_per_eV_per_atom_of_its_element": {"Sc 3d": 0.24, "Pd 4d": 0.038, "Ge 4s": 0.005, "Ge 4p": 0.06}}, "structure": {"cell": {"a": 5.477, "b": 4.171, "c": 7.139, "beta": 110.16}, "sites": [["Sc", "2e", 0.2109, 0.25, 0.4381], ["Sc", "2e", 0.2222, 0.25, 0.916], ["Pd", "2e", 0.6489, 0.25, 0.2913], ["Ge", "2e", 0.6814, 0.25, 0.794]], "relaxed_in": "r²SCAN", "starting_structure": "a calculated one from the Alexandria database"}, "ground_state": {"method": "r²SCAN", "program": "our DFT code", "energy_above_hull_meV_per_atom": 14, "magnetic_order": "none"}, "notes_on_the_results": {"notes": ["Within 1.5 eV of the Fermi level the density of states, per eV and atom and averaged over about 0.1 eV, is highest (1.10) at +0.90 eV. Within 1.5 eV of the Fermi level it is lowest (0.13) at −0.05 eV."]}, "run_times": {"this_property": ["Our DFT code, r²SCAN single point with density of states (8 atoms, 378 k-points, 2,080-point k-mesh for the density of states): 30 s on 16 vCPUs (AMD EPYC)."]}}